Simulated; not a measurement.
{"formula": "Fe2IrPt5", "space_group": "Pbam", "property": "altermagnetism and spin splitting", "method": {"name": "r²SCAN", "program": "dft", "known_error": "Its classing of a given order agreed with a second analysis for all 137 antiferromagnets in our tests, so it is as sure as the calculated order and structure."}, "notes": ["These values belong to the calculated collinear order, which may well not be the real one, and another order would have others.", "The values leave out spin–orbit coupling.", "The remaining notes are on the crystal's structure and ground state.", "r²SCAN puts the magnetic metals Cr, Fe and Co too low in energy beside many of their compounds, so one that has been made can seem unstable, most of all where that element is among its competing phases.", "r²SCAN can give a metal moments that are too large, or that the real one lacks, and can choose the wrong order."], "structure": {"cell": {"a": 5.517, "b": 11.028, "c": 3.812}, "sites": [["Fe", "4g", 0.2429, 0.1225, 0], ["Ir", "2b", 0, 0, 0.5], ["Pt", "2d", 0, 0.5, 0.5], ["Pt", "4g", 0.2503, 0.8771, 0], ["Pt", "4h", -0.0014, 0.2484, 0.5]], "relaxed_in": "r²SCAN", "starting_structure": "a calculated one from the Alexandria database"}, "values": {"is_altermagnet": false, "largest_spin_moment_within_a_sphere_μB": 3.56, "best_other_order_less_best_altermagnet_meV_per_magnetic_atom": -52}, "ground_state": {"method": "r²SCAN", "program": "dft", "energy_above_hull_meV_per_atom": 13, "magnetic_order": "antiferromagnetic"}, "notes_on_the_results": {"notes": ["In the calculated order, spins are opposed in 2/3 of the Fe–Fe pairs at 3.81 Å and in none at 3.92 Å. The real crystal's pattern can be another.", "It isn't an altermagnet, since a translation takes one spin's atoms to the other's, which makes the two spins' bands the same at every k-point. Of the orders that were searched, the best altermagnet lies 52 meV per Fe higher. That compares the best order of each sort on the structure and k-points of the search's rougher runs, and so leaves out what each gains by relaxing."]}}